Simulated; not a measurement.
{"formula": "TlSrTiCl6", "space_group": "Cc", "property": "magnetic ground state among collinear orders", "method": {"name": "r²SCAN+U+rVV10 (U = 1.4 eV on Ti)", "program": "dft", "known_error": "On oxides and halides with a U in our tests, it told rightly whether a magnet has a net moment or is an antiferromagnet in 158 of 184, missed measured ordered moments by 0.3 μB on average, and gave an order to 10 of 11 that really have none. Its competing phases and elements may have used any of our builds. Put on one zero, their energies agreed within 0.13 meV per atom in nine of ten, but about one magnetic run in fifty ended in another state."}, "notes": ["The moments are spins alone, and a site's is that within a sphere whose radius is about 0.4 of its atom's shortest bond.", "The values with spin–orbit coupling rest on a further run, with no atom moved and the spins started along c. All the others leave it out.", "In our tests on five chlorides and bromides, the gap in r²SCAN with a U was up to 1.5 eV too narrow.", "A U can give moments to a compound with one d electron that really has none, as it does the metal SrVO₃, and VO₂, whose ions really pair.", "With a U, an order of the d orbitals can distort a crystal far more than it really does."], "caution": "Some of these results are doubtful; see the notes after them.", "values": {"magnetic_order": "ferromagnetic", "kind_of_order_is_decided_in_this_method": false, "net_moment_μB_per_formula_unit": 1.0, "magnetisation_T": 0.05, "site_moments_μB": {"Ti": 0.83}, "with_spin_orbit": {"sizes_of_spin_moments_μB": {"Ti": 0.83}, "net_spin_moment_μB_per_formula_unit": 1.0}, "without_it_on_the_same_k_points": {"sizes_of_spin_moments_μB": {"Ti": 0.83}, "net_spin_moment_μB_per_formula_unit": 1.0}, "list_of_orders": [{"order": "parallel spins", "energy_meV_per_magnetic_atom": 0}, {"order": "spins opposed in none of the Ti–Ti pairs at 6.83 Å, half at 6.85 Å and half at 6.91 Å", "energy_meV_per_magnetic_atom": 0.1}, {"order": "spins opposed in all of the Ti–Ti pairs at 6.83 Å, half at 6.85 Å and all at 6.91 Å", "energy_meV_per_magnetic_atom": 0.1}, {"order": "spins opposed in all of the Ti–Ti pairs at 6.83 Å, none at 6.85 Å and half at 6.91 Å", "energy_meV_per_magnetic_atom": 0.1}]}, "structure": {"cell": {"a": 6.834, "b": 12.068, "c": 11.212, "beta": 90.28}, "sites": [["Tl", "4a", 0, 0.0009, 0], ["Sr", "4a", 0.0009, 0.3341, 0.2942], ["Ti", "4a", 0.0014, 0.3328, 0.86], ["Cl", "4a", 0.0762, 0.1641, 0.7465], ["Cl", "4a", 0.2033, 0.4538, 0.7417], ["Cl", "4a", 0.2058, 0.125, 0.2443], ["Cl", "4a", 0.2719, 0.2787, 0.9867], ["Cl", "4a", 0.2858, 0.2714, 0.4894], ["Cl", "4a", 0.4484, 0.0032, 0.4848]], "relaxed_in": "r²SCAN+U+rVV10 (U = 1.4 eV on Ti)", "starting_structure": "a calculated one from the Alexandria database"}, "ground_state": {"method": "r²SCAN+U+rVV10", "program": "dft", "energy_above_hull_meV_per_atom": 36}, "notes_on_the_results": {"notes": ["By their coarse meshes of k-points, the list's energies can be several meV off.", "The lowest orders that were compared lie within 1 meV per magnetic atom of each other, so in this method the crystal would order only below about 10 K, if at all, unless other pairs of spins couple more strongly.", "The crystal's relaxation moved far from the starting structure.", "The crystal's relaxation began in space group P-31c with 18 atoms in the primitive cell, and didn't keep that symmetry.", "The magnetic order is undecided, since the lowest states are too close to rank with confidence. One of them has opposed spins and no net moment, and the values are for another.", "This is the lowest state found from 16 collinear starts. The list's distances and energies, per Ti, are from rougher runs with fewer k-points, on the structure relaxed from parallel spins. The gap depends on the order: in r²SCAN+U+rVV10 and on the same k-points, another state, with opposed spins and no net moment, has a gap that is 0.08 eV wider. The list leaves out further states, from +0.1 up.", "The electrons with a U may settle in several states, and this is the lowest that a search found in this cell. The orbitals with a U have less symmetry than the starting structure, and the atoms were free to follow. A run that starts from free atoms' orbitals, with high parallel spins, ends instead in a metal. That lies 48 meV per atom above the lowest state that a search of the orbitals finds, with both on a starting guess that a learned potential had relaxed and DFT hadn't."]}}